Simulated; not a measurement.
{"formula": "Sc4N2S3", "space_group": "C2/m", "property": "band gap under pressure", "method": {"name": "r²SCAN, from cells of slightly less and more volume with the shape and atoms relaxed, at 0 K", "program": "dft", "known_error": "In our tests of r²SCAN on nine mostly stiff crystals without moments, the gap's dE/d ln V was on average 1.0 eV from the measured one and its dE/dP 7 meV per GPa, though a soft crystal's error per GPa can be many times that."}, "notes": ["The remaining notes are on the crystal's structure and ground state.", "The gap in r²SCAN is typically 20 to 30% too narrow, by our tests."], "structure": {"cell": {"a": 12.094, "b": 3.582, "c": 9.165, "beta": 127.75}, "sites": [["Sc", "4i", 0.2345, 0, 0.3511], ["Sc", "4i", 0.4386, 0, 0.1515], ["N", "4i", 0.3597, 0, 0.6346], ["S", "2a", 0, 0, 0], ["S", "4i", 0.1741, 0, 0.7803]], "relaxed_in": "r²SCAN", "starting_structure": "a calculated one from the Materials Project"}, "values": {"gap_slope_with_pressure_meV_per_GPa": -33.3, "gap_slope_with_log_volume_eV": 3.28, "least_direct_gap_slope_with_log_volume_eV": 3.52, "hydrostatic_bulk_modulus_GPa": 98.7}, "ground_state": {"method": "r²SCAN", "program": "dft", "energy_above_hull_meV_per_atom": 43, "band_gap_eV": 1.73, "magnetic_order": "none"}, "notes_on_the_results": {"notes": ["With 2% less and more volume (steps of 0.02 in ln V), and the shape and atoms relaxed, the pressure changes by +2.05 and −1.90 GPa, which is a bulk modulus of 98.7 GPa. Each 1% of volume changes a by 0.35%, b by 0.27% and c by 0.30%, and the angles too.", "The r²SCAN gap changes by −67 meV when squeezed and by +65 meV when stretched, so dE/d ln V is 3.28 eV and dE/dP is −33.3 meV per GPa.", "The least direct gap changes by −71 meV when squeezed and by +70 meV when stretched, so its dE/d ln V is 3.52 eV and its dE/dP is −35.7 meV per GPa."]}, "run_times": {"this_property": ["r²SCAN relaxation in a fixed cell, 7 runs (9 atoms, 240 k-points): from 7 s (3 steps) to 15 s (5 steps) on 16 vCPUs (AMD EPYC), summing to 83 s.", "r²SCAN single point with band energies, 3 runs (9 atoms, 81 k-points, bands at 66 k-points): 13 s each on 4 vCPUs (AMD EPYC), summing to 39 s.", "Together these used 25 vCPU-minutes."]}}